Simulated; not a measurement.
{"formula": "InAlTeO6", "space_group": "P-31c", "property": "relaxed structure and formation energy", "method": {"name": "r²SCAN", "program": "dft", "known_error": "On oxides and halides in our tests, it missed measured formation enthalpies by 0.07 eV per atom and volumes by 1% on average. Its competing phases and elements may have used any of our builds. Put on one zero, their energies agreed within 0.13 meV per atom in nine of ten, but about one magnetic run in fifty ended in another state."}, "notes": ["A learned potential took the relaxation's first steps, and DFT finished it. No distortion of lower symmetry was looked for, except any that an order of spins or orbitals brings, so the crystal may be unstable against one.", "The values with spin–orbit coupling rest on a further run, with no atom moved. All the others leave it out.", "The hull is built from a list of measured and predicted phases of these elements, in the same method. Most of those were relaxed by a learned potential and then loosely by DFT, which in a few left the potential's cell as it was.", "Our list of phases has no other structure of this formula, so none was compared.", "The gap in r²SCAN is typically 20 to 30% too narrow, by our tests."], "values": {"formation_energy_eV_per_atom": -1.968, "energy_above_hull_meV_per_atom": 12, "cohesive_energy_eV_per_atom": 4.78, "band_gap_eV": 2.83, "gap_is_direct": false, "least_direct_gap_eV": 2.96, "density_g_per_cm3": 6.1, "volume_Å3_per_atom": 11.05, "magnetic_order": "none", "formation_energy_with_spin_orbit_eV_per_atom": -1.96, "band_gap_with_spin_orbit_eV": 2.84, "least_direct_gap_with_spin_orbit_eV": 2.96, "dimensions_of_bonding": 3, "is_polar": false, "nearest_neighbours_Å": {"Al–O": 1.9, "Te–O": 1.92, "In–O": 2.2}, "neighbours": {"In": "6 O at 2.20 Å [InO₆ octahedron]", "Al": "6 O at 1.90 Å [AlO₆ octahedron, angles 82 to 93°]", "Te": "6 O at 1.92 Å [TeO₆ octahedron, angles 81 to 94°]", "O": "1 Al at 1.90 Å, 1 Te at 1.92 Å (Al–O–Te 98°) and 1 In at 2.20 Å"}, "shortest_distances_of_other_pairs_Å": {"In–Al": 3.69}, "lowest_mixture_of_other_formulas": [{"formula": "Al2TeO6", "space_group": "P4_2/mnm", "share_of_atoms": 0.5, "formation_energy_eV_per_atom": -2.38, "structure_is_by_analogy": true}, {"formula": "In2TeO6", "space_group": "P321", "share_of_atoms": 0.5, "formation_energy_eV_per_atom": -1.581, "structure_is_from": "the Materials Project"}], "energy_above_that_mixture_meV_per_atom": 12}, "structure": {"cell": {"a": 4.998, "c": 9.197}, "sites": [["In", "2b", 0, 0, 0], ["Al", "2c", "1/3", "2/3", 0.25], ["Te", "2d", "2/3", "1/3", 0.25], ["O", "12i", 0.0031, 0.3611, 0.1371]], "relaxed_in": "r²SCAN", "before_relaxation": {"source": "a calculated one from the Alexandria database", "space_group": "P-31c", "cell": {"a": 5.06, "c": 9.32}, "sites": [["In", "2b", 0, 0, 0], ["Al", "2c", "1/3", "2/3", 0.25], ["Te", "2d", "2/3", "1/3", 0.25], ["O", "12i", 0.0044, 0.3628, 0.1371]]}}, "notes_on_the_results": {"notes": ["Through its 6 O, In shares corners with 6 Al and 6 Te. Through its 6 O, Al shares edges with 3 Te, and corners with 6 In. Through its 6 O, Te shares edges with 3 Al, and corners with 6 In.", "The formation energy is relative to tetragonal In, fcc Al, trigonal Te and O₂ molecules.", "No moments survive from a start with parallel spins.", "The band gap is indirect, from a point near k = (0.67, −0.33, 0.33) to Γ. The least direct gap lies at Γ. Here k is in the reciprocal axes of the conventional cell."]}, "run_times": {"relaxation_and_ground_state": ["The learned potential PET-MAD, first guess at the structure, which DFT may not use (18 atoms): 14 s on 4 vCPUs (Intel Xeon).", "r²SCAN single point, 3 runs (18 atoms): from 9 s (48 k-points) to 17 s (256 k-points) on 4 vCPUs (AMD EPYC), summing to 37 s.", "r²SCAN relaxation (18 atoms, 48 k-points, 6 steps): 13 s on 4 vCPUs (AMD EPYC).", "r²SCAN single point with band energies, 2 runs (18 atoms, 48 k-points): 15 s (bands at 39 k-points) and 17 s (bands at 55 k-points) on 4 vCPUs (AMD EPYC).", "r²SCAN+SOC single point with band energies (18 atoms, 48 k-points, bands at 10 k-points): 10 s on 16 vCPUs (AMD EPYC).", "Together these used 9.1 vCPU-minutes."]}}